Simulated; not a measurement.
{"formula": "Tb3Co3Ga", "space_group": "Cmcm", "property": "electric field gradients and quadrupole couplings", "method": {"name": "r²SCAN", "program": "our DFT code", "known_error": "In our tests on 74 crystals, none a known magnet or with a U, 83 quadrupole couplings lay typically 10% from the measured ones, but small ones can be far off, and in four salts with nearly degenerate d orbitals Fe's Mössbauer splittings were mostly 1.6 to 3 times too large."}, "notes": ["The gradients are for atoms at rest. Vzz is the tensor's principal value of largest size. A coupling is the size of eQVzz/h, for the isotope's tabulated quadrupole moment Q (Stone, IAEA, INDC(NDS)-0833, 2021). A site's number counts its element's sites in the structure's order.", "The gradients are those of the magnetic state, whose order, uneven filling of the orbitals or slight distortion can give a site a gradient or an asymmetry that the structure's symmetry forbids. Where it makes a site's atoms differ, the largest is given. An NQR line leaves out the hyperfine field of that order, which would split it.", "In our tests on five metals of lanthanides with 4f in the core, each relaxed in both codes, our DFT code's and VASP's gradients at atoms other than the lanthanide and Pt differed by up to a quarter, and small ones and their asymmetries by more.", "Any hyperfine field from the 4f moments of Tb is left out.", "The remaining notes are on the crystal's structure and ground state.", "Tb is calculated as trivalent, with its 4f electrons held in the core, so their moment and levels are left out. Its PAW file is pslibrary's, regenerated with an added f projector that was set by agreement with VASP.", "r²SCAN puts the magnetic metals Cr, Fe and Co too low in energy beside many of their compounds, so one that has been made can seem unstable, most of all where that element is among its competing phases.", "r²SCAN can give a metal moments that are too large, or that the real one lacks, and can choose the wrong order."], "caution": "Some of these results are doubtful; see the notes after them.", "structure": {"cell": {"a": 4.237, "b": 10.09, "c": 12.566}, "sites": [["Tb", "4c", 0, -0.0144, 0.25], ["Tb", "8f", 0, 0.2738, 0.1058], ["Co", "4c", 0, 0.6708, 0.25], ["Co", "8f", 0, 0.4323, 0.5866], ["Ga", "4a", 0, 0, 0]], "relaxed_in": "r²SCAN", "starting_structure": "a calculated one from the Materials Project"}, "values": {"sites": {"Tb1": {"Vzz_1e21_V_per_m2": null}, "Tb2": {"Vzz_1e21_V_per_m2": null}, "Co1": {"Vzz_1e21_V_per_m2": -1.94, "asymmetry": 0.13, "isotope": "59Co", "quadrupole_coupling_size_MHz": 19.8, "highest_NQR_line_MHz": 4.22}, "Co2": {"Vzz_1e21_V_per_m2": -3.18, "asymmetry": 0.3, "isotope": "59Co", "quadrupole_coupling_size_MHz": 32.3, "highest_NQR_line_MHz": 6.85}, "Ga": {"Vzz_1e21_V_per_m2": 6.98, "asymmetry": 0.76, "Vzz_axis": "at 89° to its shortest bond (to Co)", "isotope": "69Ga", "quadrupole_coupling_size_MHz": 28.9, "highest_NQR_line_MHz": 15.8}}}, "ground_state": {"method": "r²SCAN", "program": "our DFT code", "energy_above_hull_meV_per_atom": 54, "magnetic_order_without_4f_moments": "ferromagnetic", "kind_of_order_is_decided_in_this_method": false}, "notes_on_the_results": {"notes": ["In 10²¹ V/m², Vzz comes out as −5.43 (asymmetry 0.75) at Tb1 and +15.4 (asymmetry 0.63) at Tb2. That isn't given as a value, since the 4f electrons are frozen as a round shell, which leaves out their own gradient.", "By Löwdin's projections, Ga's p orbital along the axis of Vzz holds 0.89 electrons, and the two across it 0.92 each on average. These counts move charge from anions to cations, so they compare only between sites with like neighbours, and to about 0.03 electron. In our tests an imbalance of under 0.2 electron followed the gradient poorly.", "At Co1 and Co2, a coarser mesh of k-points may change the gradient by up to a quarter, or by 0.04 × 10²¹ V/m² where it is small.", "The remaining notes are on the crystal's structure and ground state.", "The magnetic order is undecided, since the lowest states are too close to rank with confidence."]}, "run_times": {"this_property": ["Our DFT code, r²SCAN single point with electric field gradients, 2 runs (14 atoms, spin-polarised): 49 s (324 k-points) and 2.0 min (768 k-points) on 16 vCPUs (AMD EPYC).", "Our DFT code, r²SCAN single point (14 atoms, 324 k-points, spin-polarised): 67 s on 16 vCPUs (AMD EPYC).", "Together these used 63 vCPU-minutes."]}}